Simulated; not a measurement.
{"formula": "Y2FeAl4Ge2", "space_group": "I4/mmm", "property": "phonon-limited electrical resistivity", "method": {"name": "An attempt at harmonic phonons and their coupling to each spin's electrons by linear response in PBEsol, without spin–orbit coupling", "program": "dft", "known_error": "It leaves out magnons and disorder of the spins, and in our tests it gave 0.24 to 0.79 times the measured resistivities of seven magnets that are ordered at 300 K, and Fe's current a polarisation of 21%, against 77% measured in a film (arXiv:2412.20531)."}, "notes": ["It's in PBEsol since we don't run r²SCAN's linear response on magnets.", "The remaining notes are on the crystal's structure and ground state.", "r²SCAN can give a metal moments that are too large, or that the real one lacks, and can choose the wrong order."], "values": {"resistivity_300K_microohm_cm": null}, "structure": {"cell": {"a": 4.13, "c": 19.571}, "sites": [["Y", "4e", 0, 0, 0.1835], ["Fe", "2a", 0, 0, 0], ["Al", "8g", 0, 0.5, 0.0656], ["Ge", "4e", 0, 0, 0.3363]], "relaxed_in": "r²SCAN", "starting_structure": "a calculated one from the Materials Cloud three-dimensional crystals database, as copied in the data set Massive Atomic Diversity"}, "ground_state": {"method": "r²SCAN", "program": "dft", "energy_above_hull_meV_per_atom": 0, "magnetic_order": "antiferromagnetic"}, "notes_on_the_results": {"notes": ["No value is given. PBEsol loses its moments, so the response would be of another state than the ground state's. Either state may be the real one."]}, "run_times": {"this_property": ["PBEsol single point, 2 runs (18 atoms): 15 s (32 k-points, spin-polarised) and 26 s (280 k-points) on 4 vCPUs (AMD EPYC).", "PBEsol single point (18 atoms, 280 k-points, spin-polarised): 16 s on 16 vCPUs (AMD EPYC).", "PBEsol relaxation (18 atoms, 128 k-points, 5 steps): 14 s on 16 vCPUs (AMD EPYC).", "Together these used 11 vCPU-minutes."]}}